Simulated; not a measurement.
{"formula": "K2MnBr4Cl2", "space_group": "I4/mmm", "property": "relaxed structure and formation energy", "method": {"name": "r²SCAN+U+rVV10 (U = 1.7 eV on Mn)", "program": "dft", "known_error": "On oxides and halides with a U in our tests, it missed measured formation enthalpies by 0.03 eV per atom and volumes by 2% on average. Its competing phases and elements may have used any of our builds. Put on one zero, their energies agreed within 0.13 meV per atom in nine of ten, but about one magnetic run in fifty ended in another state."}, "notes": ["A learned potential took the relaxation's first steps, and DFT finished it. No distortion of lower symmetry was looked for, except any that an order of spins or orbitals brings, so the crystal may be unstable against one.", "The hull is built from a list of measured and predicted phases of these elements, in the same method. Most of those were relaxed by a learned potential and then loosely by DFT, which in a few left the potential's cell as it was.", "The energies of the metals with a U, and of O₂, F₂ and Cl₂, each have a shift that is fitted to measured formation enthalpies.", "The formation energy is relative to bcc K, Mn's fitted energy, solid Br₂ and Cl₂'s fitted energy.", "Our list of phases has no other structure of this formula, so none was compared.", "Its gap is called direct or indirect in the zone of the magnetic cell, which is twice as large as the crystal's primitive cell and folds its bands.", "In our tests on five chlorides and bromides, the gap in r²SCAN with a U was up to 1.5 eV too narrow.", "r²SCAN+U+rVV10 can choose the wrong magnetic order, or give one to a crystal that really has none."], "caution": "Some of these results are doubtful; see the notes after them.", "values": {"formation_energy_eV_per_atom": -1.4, "energy_above_hull_meV_per_atom": 62, "band_gap_eV": 0.36, "gap_is_direct": false, "least_direct_gap_eV": 0.4, "density_g_per_cm3": 3.49, "volume_Å3_per_atom": 27.68, "magnetic_order": "antiferromagnetic", "kind_of_order_is_decided_in_this_method": true, "net_moment_μB_per_formula_unit": 0.0, "dimensions_of_bonding": 3, "is_polar": false, "nearest_neighbours_Å": {"Mn–Cl": 2.28, "Mn–Br": 2.47, "K–Br": 3.51}, "neighbours": {"K": "8 Br at 3.51 Å and 4 Cl at 3.57 Å [KBr₈Cl₄ cuboctahedron]", "Mn": "2 Cl at 2.28 Å and 4 Br at 2.47 Å [MnCl₂Br₄ octahedron]", "Br": "1 Mn at 2.47 Å and 4 K at 3.51 Å", "Cl": "1 Mn at 2.28 Å and 4 K at 3.57 Å"}, "lowest_mixture_of_other_formulas": [{"formula": "KBr3", "space_group": "Pnma", "share_of_atoms": 0.444, "formation_energy_eV_per_atom": -1.036, "structure_is_by_analogy": true}, {"formula": "KMnCl3", "space_group": "Pnma", "share_of_atoms": 0.37, "formation_energy_eV_per_atom": -1.919, "structure_is_from": "the Materials Project"}, {"formula": "KMnBr3", "space_group": "Pnma", "share_of_atoms": 0.185, "formation_energy_eV_per_atom": -1.572, "structure_is_from": "the Materials Project"}], "energy_above_that_mixture_meV_per_atom": 62}, "structure": {"cell": {"a": 7.135, "c": 9.785}, "sites": [["K", "4d", 0, 0.5, 0.25], ["Mn", "2a", 0, 0, 0], ["Br", "8h", 0.2449, 0.2449, 0], ["Cl", "4e", 0, 0, 0.2331]], "relaxed_in": "r²SCAN+U+rVV10 (U = 1.7 eV on Mn)", "before_relaxation": {"source": "a calculated one from the Alexandria database", "space_group": "I4/mmm", "cell": {"a": 7.326, "c": 10.143}, "sites": [["K", "4d", 0, 0.5, 0.25], ["Mn", "2a", 0, 0, 0], ["Br", "8h", 0.2386, 0.2386, 0], ["Cl", "4e", 0, 0, 0.2241]]}}, "notes_on_the_results": {"notes": ["The relaxed crystal is itself among the listed phases, one from Alexandria.", "Occupations of the d shells' natural orbitals, out of 1 for each spin, with U = 1.7 eV on Mn: Mn, majority 1.00 × 3, 0.74, 0.67 and minority 0.30, 0.29, 0.08 × 2, 0.07.", "The electrons with a U may settle in several states, and this is the lowest that a search found in this cell."]}, "run_times": {"relaxation_and_ground_state": ["The learned potential PET-OMat, first guess at the structure, which DFT may not use (9 atoms): 8 s on 4 vCPUs (AMD EPYC).", "r²SCAN+U+rVV10 single point, 14 runs (spin-polarised): from 14 s (9 atoms, 75 k-points) to 29 s (18 atoms, 16 k-points, light settings) on 4 vCPUs (Intel Xeon), summing to 5.3 min.", "r²SCAN+U+rVV10 single point, 6 runs (spin-polarised): from 9 s (18 atoms, 64 k-points, light settings) to 81 s (18 atoms, 192 k-points) on 16 vCPUs, summing to 2.7 min.", "r²SCAN+U+rVV10 search for the lowest filling of the orbitals, 2 runs (spin-polarised, light settings): 28 s (9 atoms, 2×2×2 k-mesh) and 45 s (18 atoms, 4 k-points) on 4 vCPUs (Intel Xeon).", "r²SCAN+U+rVV10 relaxation, 2 runs (9 atoms, spin-polarised): 12 s (144 k-points, 2 steps) and 17 s (75 k-points, 6 steps) on 16 vCPUs (Intel Xeon).", "r²SCAN+U+rVV10 single point with band energies, 2 runs (18 atoms, 192 k-points, spin-polarised): 18 s (bands at 8 k-points) and 34 s (bands at 55 k-points) on 16 vCPUs (Intel Xeon).", "Together these used 91 vCPU-minutes."]}}